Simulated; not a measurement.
{"formula": "Y3Ir2Ag", "space_group": "P4/mmm", "property": "relaxed structure and formation energy", "method": {"name": "r²SCAN", "program": "our DFT code", "known_error": "On alloys and other crystals with few anions or none in our tests, it missed measured formation enthalpies by 0.05 eV per atom and volumes by 1.5% on average. Its competing phases and elements may have used any of our builds. Put on one zero, their energies agreed within 0.13 meV per atom in nine of ten, but about one magnetic run in fifty ended in another state."}, "notes": ["A learned potential took the relaxation's first steps, and DFT finished it. No distortion of lower symmetry was looked for, except any that an order of spins or orbitals brings, so the crystal may be unstable against one.", "The values with spin–orbit coupling rest on a further run, with no atom moved and the spins started along c. All the others leave it out. In our tests on six compounds, our DFT code and VASP differed by 0.01 eV per atom on average in the coupling's effect on the formation energy.", "The hull is built from a list of measured and predicted phases of these elements, in the same method. Most of those were relaxed by a learned potential and then loosely by DFT, which in a few left the potential's cell as it was.", "In our tests the cohesive energies of 22 transition metals missed by 0.4 eV per atom on average, and a compound carries its elements' errors in proportion.", "The states at the Fermi level are averaged over about 0.1 eV.", "A label such as Y1 counts that element's sites, in the structure's order.", "The formation energy is relative to hcp Y (ferromagnetic in r²SCAN, unlike the real metal; the moments lower that metal by about 40 meV per Y atom), fcc Ir and fcc Ag.", "Our list of phases has no other structure of this formula, so none was compared."], "caution": "Some of these results are doubtful; see the notes after them.", "values": {"formation_energy_eV_per_atom": -0.716, "energy_above_hull_meV_per_atom": 12, "cohesive_energy_eV_per_atom": 5.63, "band_gap_eV": 0.0, "states_at_fermi_level_per_eV_per_atom": 0.52, "unenhanced_sommerfeld_coefficient_mJ_per_K2_per_mol_of_atoms": 1.22, "density_g_per_cm3": 9.89, "volume_Å3_per_atom": 21.24, "magnetic_order": "antiferromagnetic", "kind_of_order_is_decided_in_this_method": false, "net_moment_μB_per_formula_unit": 0.0, "formation_energy_with_spin_orbit_eV_per_atom": -0.7, "band_gap_with_spin_orbit_eV": 0.0, "states_at_fermi_level_with_spin_orbit_per_eV_per_atom": 0.55, "dimensions_of_bonding": 3, "is_polar": false, "nearest_neighbours_Å": {"Y–Ir": 2.93, "Y–Ag": 3.16}, "neighbours": {"Y1": "8 Ir at 2.99 Å and 6 Y (2 at 3.41 and 4 at 3.42 Å)", "Y2": "4 Ir at 2.93 Å, 4 Ag at 3.16 Å and 5 Y (1 at 3.41 and 4 at 3.42 Å)", "Ir": "8 Y (4 at 2.93 and 4 at 2.99 Å) and 5 Ir (4 at 3.42 and 1 at 3.51 Å)", "Ag": "8 Y at 3.16 Å and 4 Ag at 3.42 Å"}, "shortest_distances_of_other_pairs_Å": {"Ir–Ag": 3.68}, "lowest_mixture_of_other_formulas": [{"formula": "Y4Ir3Ag", "space_group": "R-3m", "share_of_atoms": 0.444, "formation_energy_eV_per_atom": -0.769, "structure_is_by_analogy": true}, {"formula": "Y4Ir3", "space_group": "R-3m", "share_of_atoms": 0.389, "formation_energy_eV_per_atom": -0.859, "structure_is_from": "Alexandria"}, {"formula": "YAg2", "space_group": "I4/mmm", "share_of_atoms": 0.167, "formation_energy_eV_per_atom": -0.315, "structure_is_from": "the Materials Project"}], "energy_above_that_mixture_meV_per_atom": 12}, "structure": {"cell": {"a": 3.424, "c": 10.873}, "sites": [["Y", "1a", 0, 0, 0], ["Y", "2g", 0, 0, 0.3138], ["Ir", "2h", 0.5, 0.5, 0.1615], ["Ag", "1d", 0.5, 0.5, 0.5]], "relaxed_in": "r²SCAN", "before_relaxation": {"source": "a calculated one from the Alexandria database", "space_group": "P4/mmm", "cell": {"a": 3.461, "c": 10.91}, "sites": [["Y", "1a", 0, 0, 0], ["Y", "2g", 0, 0, 0.3096], ["Ir", "2h", 0.5, 0.5, 0.1619], ["Ag", "1d", 0.5, 0.5, 0.5]]}}, "notes_on_the_results": {"notes": ["The relaxed crystal is itself among the listed phases, one built by analogy with a form of Y₃AgTl₂.", "The magnetic order is undecided, since the lowest states are too close to rank with confidence. DFT often gives a metal weak moments that the real one lacks, so this one's may not be real."]}, "run_times": {"relaxation_and_ground_state": ["The learned potential PET-MAD, first guess at the structure, which DFT may not use (6 atoms): 16 s on 4 vCPUs (AMD EPYC).", "Our DFT code, r²SCAN single point, 19 runs: from 9 s (6 atoms, 256 k-points, light settings) to 51 s (12 atoms, 128 k-points, spin-polarised, light settings) on 4 vCPUs (AMD EPYC), summing to 9.8 min.", "Our DFT code, r²SCAN relaxation, 5 runs (6 atoms): from 9 s (726 k-points, 4 steps) to 26 s (726 k-points, spin-polarised, 4 steps) on 16 vCPUs (AMD EPYC), summing to 92 s.", "Our DFT code, r²SCAN single point with band energies (6 atoms, 726 k-points, bands at 164 k-points, spin-polarised): 17 s on 16 vCPUs (AMD EPYC).", "Our DFT code, r²SCAN single point with density of states (6 atoms, 144 k-points, 1,152-point k-mesh for the density of states, spin-polarised): 30 s on 4 vCPUs (AMD EPYC).", "Our DFT code, r²SCAN+SOC single point with density of states (6 atoms, 144 k-points, 1,152-point k-mesh for the density of states): 22 s on 16 vCPUs (AMD EPYC).", "Together these used 77 vCPU-minutes."]}}